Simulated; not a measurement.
{"formula": "Nb3O7F", "space_group": "Cmmm", "property": "band gap", "method": {"name": "HSE06, without phonons or spin–orbit coupling, but for the values that name the coupling", "program": "dft", "known_error": "In our tests on 25 oxides of early transition metals to which it gave 2 to 4 eV, HSE06 missed the measured gap, mostly an edge of absorption, by 0.4 eV on average, and was usually too wide."}, "notes": ["Coordinates of k are in the reciprocal axes of the conventional cell."], "caution": "The crystal's structure or ground state is in some doubt; see the notes after the results.", "structure": {"cell": {"a": 3.836, "b": 20.79, "c": 3.923}, "sites": [["Nb", "2a", 0, 0, 0], ["Nb", "4i", 0, 0.184, 0], ["O", "2b", 0.5, 0, 0], ["O", "4i", 0, 0.0928, 0], ["O", "4i", 0, 0.2904, 0], ["O", "4j", 0, 0.1844, 0.5], ["F", "2d", 0, 0, 0.5]], "relaxed_in": "r²SCAN", "starting_structure": "a calculated one from the Materials Project"}, "values": {"band_gap_eV": 2.21, "gap_type": "indirect", "valence_top_at": "zone-boundary point k = (0.5, 0.5, 0.5)", "conduction_bottom_at": "zone-boundary point k = (0, 1, 0)", "least_direct_gap_eV": 2.76, "least_direct_gap_at": "Γ", "band_gap_with_spin_orbit_eV": 2.21}, "measured": ["Measured: band gap 3.39 eV (powder, UV-Vis diffuse reflectance)."], "ground_state": {"method": "r²SCAN", "program": "dft", "energy_above_hull_meV_per_atom": 76, "band_gap_eV": 1.27, "magnetic_order": "none"}, "notes_on_the_results": {"notes": ["Spin–orbit coupling doesn't change the gap in r²SCAN on this structure, and so is taken not to change HSE06's.", "The remaining notes are on the crystal's structure and ground state.", "Another structure of this formula, one built by analogy with a form of Np₃O₇F, in space group Cm, lies 75 meV per atom below the crystal."]}, "run_times": {"this_property": ["HSE06 single point (11 atoms, 100 k-points): 12 s on 16 vCPUs (AMD EPYC).", "r²SCAN+SOC single point with band energies (11 atoms, 60 k-points, with a search for the band edges over many further k-points): 7 s on 16 vCPUs (AMD EPYC).", "Together these used 5.1 vCPU-minutes.", "Of these, the runs added for a study of the band edges with spin–orbit coupling (methods run: r²SCAN+SOC) used 1.9 vCPU-minutes.", "A calculation may also rest on runs that weren't added for it."]}}